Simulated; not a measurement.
{"formula": "RbZn4(BO3)3", "space_group": "P2/c", "property": "point defect", "of": {"defect": "Mn on Zn's site", "site": ["Zn", "4g", 0.209, 0.3348, 0.5609]}, "method": {"name": "r²SCAN supercell at one k-point, searched from several starting structures in PBEsol, corrected for its size, and set against HSE06's band edges", "program": "VASP 6.6.1, with our DFT code for the band edges and the permittivity, and pydefect 0.10.1 for the correction", "known_error": "Twenty-nine levels of Ti to Cu, nearly all in tetrahedral semiconductors, were 0.2 eV from measured ones on average, but both in gaps of over 3.5 eV were 0.8 too high; formation energies were 0.5 eV off for Schottky and Frenkel pairs, nearly all in halides, and a like calculation of neutral oxygen vacancies was 0.8 eV off."}, "notes": ["Where Mn has a partly filled d or f shell, its levels are less sure, since r²SCAN misplaces such a shell.", "The remaining notes are on the crystal's structure and ground state.", "The gap in r²SCAN is typically 20 to 30% too narrow, by our tests."], "caution": "Some of these results are doubtful; see the notes after them.", "values": {"host_band_gap_eV": 4.76, "stable_charges": [2, 1, 0], "transition_levels": [{"charges": "+2/+1", "above_valence_band_eV": 0.79, "below_conduction_band_eV": 3.98}, {"charges": "+1/0", "above_valence_band_eV": 1.66, "below_conduction_band_eV": 3.1}], "formation_energy_with_fermi_level_at_valence_band_top_eV": {"+2": -2.33, "+1": -1.55, "0": 0.12, "-1": 5.53}, "formation_energy_with_fermi_level_in_mid_gap_eV": 0.12, "growth_for_these_energies": {"favours_the_defect": "most", "chemical_potentials_from_elements_at_0_K_eV": {"Mn": -0.53, "Zn": 0.0}, "in_equilibrium_with": ["solid ZnO from the Materials Project", "solid MnO from the Materials Project"]}, "unpaired_electrons": {"+2": 3, "+1": 4, "0": 5}, "capture_of_a_carrier": {"charge_before": 1, "captures": "electron", "zero_phonon_line_eV": 3.1, "relaxation_energy_eV": 1.43, "mean_phonon_energy_meV": 84, "huang_rhys_factor": null, "classical_barrier_to_nonradiative_capture_eV": 0.49, "emission_peak_if_radiative_eV": 1.68, "emission_width_at_300_K_eV": 0.85}}, "structure": {"cell": {"a": 6.854, "b": 5, "c": 12.696, "beta": 92.46}, "sites": [["Rb", "2e", 0, 0.2289, 0.25], ["Zn", "4g", 0.209, 0.3348, 0.5609], ["Zn", "4g", 0.487, 0.1494, 0.1246], ["B", "2f", 0.5, 0.6538, 0.25], ["B", "4g", 0.1897, 0.1531, 0.9535], ["O", "2f", 0.5, 0.3773, 0.25], ["O", "4g", 0.0436, 0.2525, 0.8914], ["O", "4g", 0.2628, 0.1057, 0.4381], ["O", "4g", 0.2737, 0.2956, 0.0378], ["O", "4g", 0.4065, 0.2087, 0.669]], "relaxed_in": "r²SCAN", "starting_structure": "a measured one from the Crystallography Open Database"}, "ground_state": {"method": "r²SCAN", "program": "our DFT code", "energy_above_hull_meV_per_atom": 4, "magnetic_order": "none"}, "notes_on_the_results": {"notes": ["Charges from +3 to −1 were calculated, in a supercell of 68 atoms whose images lie 8.5 Å apart. There, at one mean-value k-point, away from Γ, VASP relaxed 33 defect structures with PBEsol, and then, with r²SCAN, the best at each charge that the defect held. A relaxation stops, often at its first step in the second functional, once it is predicted to gain under 4 meV more in the first or 8 meV in the second, and that gain is counted. One that runs out of steps may have up to 50 meV left. The size correction (after Kumagai and Oba) uses a static permittivity of 6.7 to 8.2 by axis. Of two sites it is on the one that is lowest at a charge of +3, by 0.34 eV in PBEsol. Its other charges were started only there, and on another site its levels may differ.", "Aligned by the mean electrostatic potential, HSE06's valence-band top lies 0.91 eV below r²SCAN's, and its conduction-band bottom 0.41 eV above r²SCAN's, whose gap is 3.44 eV with the supercell's settings. Unless it is said below, a deep level stays put while those edges move, so its depth changes by that edge's shift.", "At a charge of +2, with three unpaired electrons and 93% of the atoms' spin on one Mn, it has 5 O at 1.79 to 1.99 Å, where Zn had 4 O at 1.90 to 1.99 Å, and lies 0.3 Å off the site, and 2 O atoms have moved 0.8 to 1.0 Å off their sites. At a charge of +1, with four unpaired electrons and 96% of the atoms' spin on one Mn, it has 4 O at 1.85 to 1.95 Å, where Zn had 4 O at 1.90 to 1.99 Å. At a charge of 0, with five unpaired electrons and 95% of the atoms' spin on one Mn, it has 4 O at 1.99 to 2.07 Å, where Zn had 4 O at 1.90 to 1.99 Å.", "These energies put the crystal 4 meV per atom above its competing phases of other formulas, which is within the functional's error, so it is taken as level with them, which narrows the chemical potentials' range or fixes them.", "At a charge of +1 the defect can capture an electron from the conduction-band bottom, which frees 3.10 eV. The atoms then move, by 4.0 amu^½ Å in mass-weighted distance, and give 1.43 eV to phonons, so the emission peaks at 1.68 eV. Of that relaxation, 0.42 eV is the correction for the cell's size, mostly for the ions' polarisation beyond it. The motion and its forces are only those within the cell. By the forces that set off that motion, the phonons' mean energy is 84 meV, and so the Huang–Rhys factor is 17. That makes the band 0.82 eV wide at half its height in the cold, and 0.85 eV at 300 K. The two states' parabolas cross 0.49 eV up, which is the classical barrier to capture without light. Any error in HSE06's gap passes into these energies. Stiff modes rule the phonons' mean energy, and far softer ones the atoms' motion, so that Huang–Rhys factor can't be trusted. This isn't the light of a transition within Mn's own d or f shells, which wasn't calculated. In our tests in GaN, this method's emission peaks were 0.15 to 0.9 eV too low.", "With the Fermi level at the valence-band top, the formation energy is 1.13 eV at a charge of +3. By these runs that charge is never stable, and in a larger cell the defect may not keep it.", "O₂ is taken as no richer than at 1000 K and 1 bar, and all else is at 0 K. Elemental Mn is taken as antiferromagnetic, body-centred cubic δ-Mn. That came out below α-Mn, the real form at room temperature, in the collinear magnetic orders that we calculated. With the Fermi level less than 1.55 eV above the valence-band top its energy is below zero, so it would form until it had pushed the Fermi level back.", "The level (+2/+1) lies inside r²SCAN's own valence band, and would leave the gap if it moved with that edge to HSE06's. By this method, the last hole at a charge of +2 is bound hardly more deeply, if at all, than one that traps itself in the perfect crystal, which gains 0.70 eV with its self-interaction avoided. So it may belong or pass to the host, and that charge may not be stable. Only the nearest neighbours are listed, so longer bonds may be left out. HSE06 often makes so wide a gap too narrow, by a few tenths of an eV or, in the widest, by over 2 eV, so levels may lie further from one edge or both than is given, and one just inside the true gap may be missed. The edges' error also passes into the formation energies of charged states, and of those with a shallow or localised carrier."]}, "run_times": {"this_property": ["Our DFT code, r²SCAN single point (34 atoms, 24 k-points): 45 s on 4 vCPUs (Intel Xeon).", "Our DFT code, HSE06 single point with band energies (34 atoms, 18 k-points, bands at 1 k-point): 2.6 min on 16 vCPUs (Intel Xeon).", "Our DFT code, r²SCAN single point with band energies (34 atoms, 50 k-points, bands at 4 k-points): 18 s on 16 vCPUs (Intel Xeon).", "Our DFT code, r²SCAN DFPT Γ-point phonons, permittivity and Born charges with their ground state (34 atoms, 24 k-points, further k-points of its own for the field's response): 3.3 min on 16 vCPUs (Intel Xeon).", "pydefect, finite-size charge corrections, 33 runs: 2 to 3 s each on 4 vCPUs, summing to 81 s.", "Its runs, timed or not, include those on the perfect crystal, and any on an element, but not those behind its hull of competing phases."]}}